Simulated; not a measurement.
{"formula": "Nb3Al2C", "space_group": "P4_132", "property": "thermal expansion", "method": {"name": "the quasi-harmonic approximation to first order (Grüneisen's relation), by finite displacements in r²SCAN", "program": "The DFT code for the forces and stresses, with our own scripts for the phonons and their sums", "known_error": "In our test of r²SCAN on 24 metals, mostly elements, the mean coefficient near 300 K was typically 10% from the measured one, and nine in ten were within 27%."}, "notes": ["The phonons are frozen waves at one special wavevector, in a supercell of 48 atoms, with the crystal pulled and pushed by up to 0.8%.", "The modes and the stiffness are kept as at 0 K, so above 300 K a real crystal's coefficient usually rises further than these do.", "The full quasi-harmonic approximation, which lets the crystal soften as it swells and here, as a simplification, takes each frequency as a straight line in the strain, is no surer than the first order.", "In our test, a finer set of wavevectors typically moved the Grüneisen parameter of a group of modes by under 0.1, but by up to 0.4, and its mean frequency by up to 6%.", "The listed modes are at the volume of 0 K, and their Grüneisen parameters are for pressure from all sides. A single mode's is less sure than a group's, above all at a low frequency.", "Left out are defects, melting and other changes of phase, and any anharmonicity beyond the modes' shift with strain.", "A mean coefficient is over the directions, and at one temperature unless a range is named. The bulk moduli are Reuss's bound. Those at 0 and 300 K are the static lattice's at those temperatures' volumes, so they have only the softening that comes from swelling. The modes are grouped by frequency, and their Grüneisen parameters are weighted by heat capacity. Those, the thermal pressures and any compliances are at the volume of 0 K with zero-point motion, and the mean coefficient is the thermal pressure over three times the modulus there."], "structure": {"cell": {"a": 7.095}, "sites": [["Nb", "12d", 0.125, 0.2056, 0.4556], ["Al", "8c", 0.0708, 0.0708, 0.0708], ["C", "4a", 0.375, 0.375, 0.375]], "relaxed_in": "r²SCAN", "starting_structure": "a calculated one from the Materials Project"}, "values": {"mean_linear_expansion_at_300_K_1e-6_per_K": 6.3, "mean_linear_expansion_by_temperature_1e-6_per_K": {"100 K": 2.9, "200 K": 5.3, "300 K": 6.3, "400 K": 6.8, "500 K": 7.1, "700 K": 7.3, "1000 K": 7.5, "1300 K": 7.6}, "mean_linear_expansion_from_300_to_1000_K_1e-6_per_K": 7.2, "fully_quasi_harmonic_expansion_at_300_K_1e-6_per_K": 6.5, "electrons_part_of_expansion_1e-6_per_K": 0.1, "mean_gruneisen_parameter_at_300_K": 1.57, "mean_frequency_by_third_of_the_modes_cm-1": {"lowest": 159, "middle": 238, "highest": 464}, "gruneisen_parameter_by_third_of_the_modes": {"lowest": 1.5, "middle": 1.6, "highest": 1.6}, "part_of_mean_expansion_by_third_of_the_modes_1e-6_per_K": {"lowest": 2.3, "middle": 2.3, "highest": 1.7}, "thermal_pressure_at_300_K_MPa_per_K": 3.7, "zero_point_swelling_percent_of_volume": 0.46, "volume_at_300_K_Å3_per_atom": 15.0, "density_at_300_K_g_per_cm3": 6.36, "static_bulk_modulus_GPa": 199, "bulk_modulus_at_0_K_GPa": 195, "bulk_modulus_at_300_K_GPa": 193, "heat_capacity_at_constant_pressure_at_300_K_J_per_K_mol_atoms": 21.4, "specific_heat_at_300_K_J_per_g_K": 0.372, "electrons_part_of_heat_capacity_J_per_K_mol_atoms": 0.2, "calculated_wavevectors": [{"at": "X", "modes_as_cm-1_and_gruneisen_parameter": [[98, 1.5], [98, 1.5], [100, 1.3], [100, 1.3], [144, 1.7], [144, 1.7], [149, 1.6], [149, 1.6], [160, 1.6], [160, 1.6], [164, 1.3], [164, 1.3], [171, 1.48], [171, 1.48], [172, 1.48], [172, 1.48], [177, 1.38], [177, 1.38], [189, 1.19], [189, 1.19], [191, 2.09], [191, 2.09], [195, 1.59], [195, 1.59], [200, 1.53], [200, 1.53], [213, 1.64], [213, 1.64], [214, 1.49], [214, 1.49], [216, 1.58], [216, 1.58], [220, 1.74], [220, 1.74], [224, 1.53], [224, 1.53], [226, 1.33], [226, 1.33], [235, 1.72], [235, 1.72], [263, 1.91], [263, 1.91], [276, 1.69], [276, 1.69], [282, 1.78], [282, 1.78], [288, 1.73], [288, 1.73], [300, 1.83], [300, 1.83], [316, 1.58], [316, 1.58], [329, 1.53], [329, 1.53], [361, 1.47], [361, 1.47], [372, 1.47], [372, 1.47], [373, 1.46], [373, 1.46], [545, 1.6], [545, 1.6], [555, 1.59], [555, 1.59], [558, 1.58], [558, 1.58], [563, 1.47], [563, 1.47], [628, 1.68], [628, 1.68], [663, 1.57], [663, 1.57]]}]}, "ground_state": {"method": "r²SCAN", "program": "dft", "energy_above_hull_meV_per_atom": 0, "magnetic_order": "none"}, "notes_on_the_results": {"notes": ["The wavevectors were chosen by the learned potentials PET-OMAD and PET-MAD, which give 4.1 and 6.1 × 10⁻⁶/K for the mean coefficient, on structures that the potentials relaxed and DFT didn't. In our tests on smaller cells such a set typically missed a denser one's mean coefficient by 1%, and one time in ten by 4%.", "No mode at these wavevectors has a negative Grüneisen parameter.", "In DFT the crystal has no imaginary mode at the wavevectors that were calculated for these numbers, near the volume that zero-point motion gives it. The electrons are smeared by 0.25 eV, which can hide an instability that comes from states near the Fermi level. The crystal is stable throughout the zone in the learned potentials PET-OMAD, PET-MAD and PET-OMat, on structures that the potentials relaxed and DFT didn't.", "A separate calculation of its harmonic spectrum, by frozen waves, found no imaginary mode at its own wavevectors."]}, "run_times": {"this_property": ["The learned potential PET-OMAD, relaxation, and quasi-harmonic phonons in supercells (24-atom unit cell): 3.1 min on 4 vCPUs (AMD EPYC).", "The learned potential PET-MAD, relaxation, and quasi-harmonic phonons in supercells (24-atom unit cell): 3.7 min on 4 vCPUs (AMD EPYC).", "The learned potential PET-OMat, relaxation, and quasi-harmonic phonons in supercells (24-atom unit cell): 2.4 min on 4 vCPUs (AMD EPYC).", "r²SCAN single point, 10 runs (24 atoms, 108 k-points): 28 to 52 s each on 4 vCPUs (AMD EPYC), summing to 5.9 min.", "r²SCAN single point, 18 runs (48 atoms, 50 k-points): 76 s to 2.2 min each on 16 vCPUs (AMD EPYC), summing to 30 min.", "Together these used 8.9 vCPU-hours."]}}